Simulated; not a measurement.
{"formula": "LaZnAl", "space_group": "Pnma", "property": "optical response and colour of a metal", "method": {"name": "r²SCAN", "program": "dft", "known_error": "In our tests on 21 metals, its reflectance near 633 nm missed the measured one by 4 percentage points in the median, but by 19 to 28 in copper, TiN and AuAl₂, and in an earlier test by 38 in VN."}, "notes": ["The spectrum is that of independent particles, without local fields or spin–orbit coupling. The free electrons' damping isn't calculated, but taken as 0.1 eV. The transitions between bands are smeared by 0.1 eV, and their lifetimes, which would smooth peaks and dips, are left out.", "A reflectance is a flat surface's at normal incidence, and the colour is that of its mirror reflection in daylight. They and ε are means over polarisations. The film is free-standing and has that mean ε, and the sunlight is AM1.5G. The sphere is far smaller than the wavelength, and a value for a range is a mean over photon energy. The dip is the lowest clear local minimum from 390 to 750 nm, and its place is only rough.", "r²SCAN misplaces the f levels of La, so the transitions from or to them are unreliable.", "The lowest plasmon is taken as the first energy at which ε₁ rises through zero with an ε₂ under 2, or under 5 if that zero is sharp. The strongest peak of energy loss can lie far higher. Over 8 eV ε₁ often grazes zero, so the plasmon can be many eV wide, and another zero could have counted. Its energy hasn't been tested against measurement."], "values": {"unscreened_plasma_energy_of_free_electrons_eV": 2.21, "least_unscreened_plasma_energy_over_polarisations_eV": 2.12, "polarisation_of_plasmon_and_onset": "none, as they are those of the mean ε", "lowest_plasmon_eV": 12.57, "interband_onset_eV": null, "reflectance_percent": {"450 nm": 62, "550 nm": 58, "633 nm": 57, "650 nm": 57}, "permittivity_at_633_nm": {"ε1": 1.2, "ε2": 26}, "dip_in_reflectance": {"wavelength_nm": 660, "reflectance_percent": 57}, "interband_ε2": {"0.5 eV": 44, "0.75 eV": 42, "1 eV": 40, "1.25 eV": 38, "1.5 eV": 30, "2 eV": 26, "3 eV": 12, "5 eV": 7.6}, "colour_CIELAB": {"L*": 81, "a*": 1, "b*": -3, "C*": 3}, "sunlight_absorbed_by_an_opaque_piece_percent": 41, "daylight_through_a_10_nm_film_percent": 18, "width_of_hyperbolic_range_eV": 0.0, "absorption_of_a_small_sphere_in_water_um2_per_um3": {"400 to 700 nm": 13, "700 to 1350 nm": 4.0}, "mean_interband_ε2_from_800_to_2500_nm": 39}, "structure": {"cell": {"a": 7.789, "b": 4.678, "c": 7.568}, "sites": [["La", "4c", 0.0092, 0.25, 0.2048], ["Zn", "4c", 0.3157, 0.25, 0.9176], ["Al", "4c", 0.1886, 0.25, 0.5936]], "relaxed_in": "r²SCAN", "starting_structure": "a calculated one from the Open Quantum Materials Database"}, "ground_state": {"method": "r²SCAN", "program": "dft", "energy_above_hull_meV_per_atom": 0, "magnetic_order": "none"}, "notes_on_the_results": {"notes": ["The free electrons' plasma energy is 2.21 eV (2.1 along a, 2.3 along b and 2.2 along c). The mean ε₁ first rises through zero at 0.28 eV, but with an ε₂ of 69 that is too damped to count as a plasmon. The lowest zero that is sharp, or has little loss, is the plasmon at 12.57 eV.", "The mean ε₂ of the transitions between bands is already over 1 at 0.3 eV, the lowest energy that is looked at, so no onset is given. A clear window, in which it stays under 1 just above the plasmon, is looked for only where the plasmon lies under 5 eV.", "At 633 nm, depending on the polarisation, it reflects 54% along a, 56% along b and 60% along c, a contrast of 6 points.", "The absorption of a small sphere of it in water has no strong, clear peak between 0.5 and 5 eV, but rises to 70 μm² per μm³ by 5 eV. The sphere's plasmon needs ε₁ near −3.5 and a small ε₂.", "From 1.17 eV to 1.94 eV, ε₁ is negative for one polarisation and positive for another, and that is the widest of several such stretches. But to count as hyperbolic it has to be larger in size than ε₂ in both, and no such range is 0.05 eV wide. Within that stretch it comes nearest at 1.52 eV, where ε is −8.1 + 28i along a, 8.0 + 29i along b and 9.5 + 33i along c."]}, "run_times": {"this_property": ["r²SCAN single point with independent-particle optics (12 atoms, 224 k-points, 112-point k-mesh for the optics, 180 bands, k·p interpolation between the k-points): 3.0 min on 4 vCPUs (Intel Xeon)."]}}